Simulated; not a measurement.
{"formula": "Li2MgHgF8", "space_group": "Cmmm", "property": "band gap", "method": {"name": "HSE06, without phonons or spin–orbit coupling, but for the values that name the coupling", "program": "dft", "known_error": "We have no test on such magnets, and in our tests on 44 magnetic insulators of 3d metals HSE06 missed the measured gap by 0.7 eV on average."}, "notes": ["Whether the gap is direct is judged in the zone of the magnetic cell, which is twice as large as the crystal's primitive cell and folds its bands.", "That is with the moments along c, and is only an estimate, since a magnet's band edges may be other states in the two methods.", "The remaining notes are on the crystal's structure and ground state.", "r²SCAN can choose the wrong magnetic order, or give one to a crystal that really has none."], "values": {"band_gap_eV": 1.45, "gap_type": "indirect", "least_direct_gap_eV": 1.53, "band_gap_with_spin_orbit_eV": 1.44, "sizes_of_the_largest_moments_within_atomic_spheres_μB": {"Hg": 0.57, "F": 0.23}}, "structure": {"cell": {"a": 6.482, "b": 6.695, "c": 6.379}, "sites": [["Li", "4k", 0, 0, 0.2175], ["Mg", "2b", 0.5, 0, 0], ["Hg", "2c", 0.5, 0, 0.5], ["F", "4g", 0.2035, 0, 0], ["F", "4h", 0.1829, 0, 0.5], ["F", "8n", 0, 0.303, 0.2419]], "relaxed_in": "r²SCAN", "starting_structure": "a calculated one from the Alexandria database"}, "ground_state": {"method": "r²SCAN", "program": "dft", "energy_above_hull_meV_per_atom": 71, "band_gap_eV": 0.4, "band_gap_with_spin_orbit_eV": 0.4, "magnetic_order": "antiferromagnetic"}, "notes_on_the_results": {"notes": ["The gap with spin–orbit coupling is HSE06's, less the 0.01 eV that the coupling takes from the gap in r²SCAN on this structure.", "The coupling changes the ground state's gap by at most a third, and on average narrows its direct gaps by under a third of the least one, so the bands are taken not to be inverted by it."]}, "run_times": {"this_property": ["HSE06 single point with band energies (24 atoms, 30 k-points, bands at 8 k-points, spin-polarised): 58 s on 16 vCPUs (Intel Xeon)."]}}